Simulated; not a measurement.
{"formula": "ScZr2Ir2", "space_group": "Cmcm", "property": "magnetic moments under pressure", "method": {"name": "r²SCAN, from cells of slightly less and more volume with the shape and atoms relaxed, at 0 K", "program": "dft", "known_error": "In our tests of r²SCAN on three strongly magnetic metals, the net moment's fall with pressure was within 12% of the measured one in two of them, but three times too small in YFe₂, and in 29 crystals whose d ln m/d ln V was 1 or more, another meta-GGA found no magnetic order in half, and typically differed by a factor of two in the rest."}, "notes": ["The values leave out spin–orbit coupling."], "caution": "The crystal's structure or ground state is in some doubt; see the notes after the results.", "values": {"log_moment_slope_with_log_volume": 2.76, "hydrostatic_bulk_modulus_GPa": 157}, "structure": {"cell": {"a": 3.424, "b": 23.229, "c": 4.608}, "sites": [["Sc", "4c", 0, 0.1438, 0.25], ["Zr", "4c", 0, 0.7585, 0.25], ["Zr", "4c", 0, 0.9504, 0.25], ["Ir", "4c", 0, 0.3557, 0.25], ["Ir", "4c", 0, 0.5465, 0.25]], "relaxed_in": "r²SCAN", "starting_structure": "a calculated one from the Alexandria database"}, "ground_state": {"method": "r²SCAN", "program": "dft", "energy_above_hull_meV_per_atom": 105, "magnetic_order": "ferromagnetic", "kind_of_order_is_decided_in_this_method": false}, "notes_on_the_results": {"notes": ["With 2% less and more volume (steps of 0.02 in ln V), and the shape and atoms relaxed, in the same magnetic order, the pressure changes by +3.27 and −3.00 GPa, which is a bulk modulus of 157 GPa. Each 1% of volume changes a by 0.33%, b by 0.30% and c by 0.37%.", "The integral of the spin density's size, which is 0.07 μB per atom, changes by −5.49% when squeezed and by +5.54% when stretched, so d ln m/d ln V is 2.76. The net moment changes by −0.015 and +0.014 μB per formula unit.", "The remaining notes are on the crystal's structure and ground state.", "The magnetic order is undecided, since the lowest states are too close to rank with confidence. DFT often gives a metal weak moments that the real one lacks, so this one's may not be real."]}, "run_times": {"this_property": ["r²SCAN relaxation in a fixed cell, 8 runs (10 atoms, 540 k-points, spin-polarised): from 26 s (3 steps) to 83 s (4 steps) on 16 vCPUs, summing to 7.4 min."]}}